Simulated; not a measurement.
{"formula": "La4Ga2O9", "space_group": "P2_1/c", "property": "Raman spectrum", "method": {"name": "harmonic modes at Γ, from force constants, Born charges and Raman tensors by perturbation theory in r²SCAN, with Placzek's formula for a powder's areas at 532 nm and 300 K, off resonance", "program": "The DFT code, with our own scripts for the modes, their symmetries and their areas", "known_error": "In our tests on 40 insulators, half of 110 measured Raman lines were met within 1.4%, and nine in ten within 7%; the line of largest area was the one that is measured strongest in 8 of 10 crystals (whose spectra we took from memory), and no efficiency was set against a measured one."}, "notes": ["Strongest means of largest area. Widths aren't calculated, and a narrow line may stand taller.", "Only a few kinds of bond are examined in naming a mode's motion, so it may also stretch others.", "The remaining notes are on the crystal's structure and ground state.", "The gap in r²SCAN is typically 20 to 30% too narrow, by our tests."], "caution": "Some of these results are doubtful; see the notes after them.", "values": {"lines_allowed_by_symmetry": 90, "strongest_line_cm-1": 344, "strongest_line_percent_of_area": 10, "strongest_line_efficiency_1e-9_per_cm_per_sr": 49, "total_efficiency_1e-9_per_cm_per_sr": 470, "lines": [{"frequency_cm-1": 65, "symmetry": "Ag", "area_percent_of_strongest": 8, "kinetic_energy_and_motion": "La 62%, Ga 23%"}, {"frequency_cm-1": 70, "symmetry": "Bg", "area_percent_of_strongest": 2, "kinetic_energy_and_motion": "La 78%"}, {"frequency_cm-1": 70, "symmetry": "Ag", "area_percent_of_strongest": 11, "kinetic_energy_and_motion": "La 65%, O 27%"}, {"frequency_cm-1": 74, "symmetry": "Bg", "area_percent_of_strongest": 8, "kinetic_energy_and_motion": "La 73%, O 21%"}, {"frequency_cm-1": 77, "symmetry": "Ag", "area_percent_of_strongest": 2, "kinetic_energy_and_motion": "La 66%, O 21%"}, {"frequency_cm-1": 84, "symmetry": "Ag", "area_percent_of_strongest": 18, "kinetic_energy_and_motion": "La 80%"}, {"frequency_cm-1": 86, "symmetry": "Bg", "area_percent_of_strongest": 3, "kinetic_energy_and_motion": "La 76%, O 18%"}, {"frequency_cm-1": 92, "symmetry": "Bg", "area_percent_of_strongest": 6, "kinetic_energy_and_motion": "La 89%"}, {"frequency_cm-1": 95, "symmetry": "Ag", "area_percent_of_strongest": 3, "kinetic_energy_and_motion": "La 74%, Ga 16%"}, {"frequency_cm-1": 97, "symmetry": "Ag", "area_percent_of_strongest": 2, "kinetic_energy_and_motion": "La 81%"}, {"frequency_cm-1": 98, "symmetry": "Bg", "area_percent_of_strongest": 2, "kinetic_energy_and_motion": "La 83%"}, {"frequency_cm-1": 104, "symmetry": "Bg", "area_percent_of_strongest": 16, "kinetic_energy_and_motion": "La 74%, Ga 20%"}, {"frequency_cm-1": 104, "symmetry": "Ag", "area_percent_of_strongest": 4, "kinetic_energy_and_motion": "La 70%, O 15%"}, {"frequency_cm-1": 108, "symmetry": "Ag", "area_percent_of_strongest": 5, "kinetic_energy_and_motion": "La 86%"}, {"frequency_cm-1": 113, "symmetry": "Bg", "area_percent_of_strongest": 2, "kinetic_energy_and_motion": "La 49%, O 43%"}, {"frequency_cm-1": 114, "symmetry": "Ag", "area_percent_of_strongest": "<1", "kinetic_energy_and_motion": "La 83%"}, {"frequency_cm-1": 119, "symmetry": "Bg", "area_percent_of_strongest": 5, "kinetic_energy_and_motion": "La 73%"}, {"frequency_cm-1": 124, "symmetry": "Ag", "area_percent_of_strongest": "<1", "kinetic_energy_and_motion": "La 38%, O 31%, Ga 31%"}, {"frequency_cm-1": 130, "symmetry": "Bg", "area_percent_of_strongest": 9, "kinetic_energy_and_motion": "La 45%, Ga 29%, O 26%"}, {"frequency_cm-1": 133, "symmetry": "Bg", "area_percent_of_strongest": 2, "kinetic_energy_and_motion": "La 60%, O 27%"}, {"frequency_cm-1": 136, "symmetry": "Ag", "area_percent_of_strongest": 8, "kinetic_energy_and_motion": "La 48%, O 33%, Ga 18%"}, {"frequency_cm-1": 143, "symmetry": "Bg", "area_percent_of_strongest": "<1", "kinetic_energy_and_motion": "La 62%, O 25%"}, {"frequency_cm-1": 145, "symmetry": "Ag", "area_percent_of_strongest": 5, "kinetic_energy_and_motion": "La 48%, O 35%, Ga 17%"}, {"frequency_cm-1": 150, "symmetry": "Ag", "area_percent_of_strongest": 10, "kinetic_energy_and_motion": "La 46%, O 30%, Ga 24%"}, {"frequency_cm-1": 150, "symmetry": "Bg", "area_percent_of_strongest": "<1", "kinetic_energy_and_motion": "La 71%, Ga 16%"}, {"frequency_cm-1": 157, "symmetry": "Bg", "area_percent_of_strongest": 1, "kinetic_energy_and_motion": "Ga 57%, O 28%; turns Ga₂O₇ groups"}, {"frequency_cm-1": 166, "symmetry": "Bg", "area_percent_of_strongest": 2, "kinetic_energy_and_motion": "La 59%, O 29%"}, {"frequency_cm-1": 171, "symmetry": "Ag", "area_percent_of_strongest": 1, "kinetic_energy_and_motion": "O 43%, La 31%, Ga 26%"}, {"frequency_cm-1": 171, "symmetry": "Bg", "area_percent_of_strongest": "<1", "kinetic_energy_and_motion": "La 55%, O 39%"}, {"frequency_cm-1": 174, "symmetry": "Ag", "area_percent_of_strongest": 2, "kinetic_energy_and_motion": "La 42%, O 30%, Ga 27%"}, {"frequency_cm-1": 183, "symmetry": "Ag", "area_percent_of_strongest": "<1", "kinetic_energy_and_motion": "La 73%, O 18%"}, {"frequency_cm-1": 188, "symmetry": "Bg", "area_percent_of_strongest": 7, "kinetic_energy_and_motion": "Ga 62%, La 22%, O 16%; shifts Ga₂O₇ groups"}, {"frequency_cm-1": 191, "symmetry": "Bg", "area_percent_of_strongest": 3, "kinetic_energy_and_motion": "La 64%, O 30%"}, {"frequency_cm-1": 192, "symmetry": "Ag", "area_percent_of_strongest": 7, "kinetic_energy_and_motion": "O 47%, La 35%, Ga 18%"}, {"frequency_cm-1": 205, "symmetry": "Bg", "area_percent_of_strongest": 5, "kinetic_energy_and_motion": "O 38%, Ga 31%, La 31%; bends Ga₂O₇ groups"}, {"frequency_cm-1": 205, "symmetry": "Ag", "area_percent_of_strongest": 1, "kinetic_energy_and_motion": "O 60%, La 32%; bends Ga₂O₇ groups"}, {"frequency_cm-1": 212, "symmetry": "Bg", "area_percent_of_strongest": "<1", "kinetic_energy_and_motion": "Ga 43%, O 32%, La 25%"}, {"frequency_cm-1": 213, "symmetry": "Ag", "area_percent_of_strongest": 3, "kinetic_energy_and_motion": "O 55%, Ga 26%, La 19%; bends Ga₂O₇ groups"}, {"frequency_cm-1": 220, "symmetry": "Bg", "area_percent_of_strongest": "<1", "kinetic_energy_and_motion": "O 72%, La 16%; bends Ga₂O₇ groups"}, {"frequency_cm-1": 223, "symmetry": "Ag", "area_percent_of_strongest": 2, "kinetic_energy_and_motion": "O 49%, La 28%, Ga 23%"}, {"frequency_cm-1": 234, "symmetry": "Bg", "area_percent_of_strongest": 50, "kinetic_energy_and_motion": "O 77%, La 16%; stretches La–O"}, {"frequency_cm-1": 238, "symmetry": "Ag", "area_percent_of_strongest": 4, "kinetic_energy_and_motion": "O 66%, La 23%; stretches La–O"}, {"frequency_cm-1": 250, "symmetry": "Ag", "area_percent_of_strongest": 3, "kinetic_energy_and_motion": "O 59%, Ga 28%; bends Ga₂O₇ groups"}, {"frequency_cm-1": 255, "symmetry": "Bg", "area_percent_of_strongest": 5, "kinetic_energy_and_motion": "O 68%, La 21%; bends Ga₂O₇ groups"}, {"frequency_cm-1": 257, "symmetry": "Ag", "area_percent_of_strongest": 3, "kinetic_energy_and_motion": "O 61%, Ga 26%; bends Ga₂O₇ groups"}, {"frequency_cm-1": 261, "symmetry": "Ag", "area_percent_of_strongest": 3, "kinetic_energy_and_motion": "O 85%; bends Ga₂O₇ groups"}, {"frequency_cm-1": 267, "symmetry": "Bg", "area_percent_of_strongest": 10, "kinetic_energy_and_motion": "O 77%, Ga 16%; bends Ga₂O₇ groups"}, {"frequency_cm-1": 275, "symmetry": "Ag", "area_percent_of_strongest": 10, "kinetic_energy_and_motion": "O 96%; stretches La–O"}, {"frequency_cm-1": 278, "symmetry": "Bg", "area_percent_of_strongest": 51, "kinetic_energy_and_motion": "O 80%, Ga 19%; bends Ga₂O₇ groups"}, {"frequency_cm-1": 285, "symmetry": "Bg", "area_percent_of_strongest": 24, "kinetic_energy_and_motion": "O 89%; stretches La–O"}, {"frequency_cm-1": 285, "symmetry": "Ag", "area_percent_of_strongest": 76, "kinetic_energy_and_motion": "O 86%; stretches La–O"}, {"frequency_cm-1": 296, "symmetry": "Bg", "area_percent_of_strongest": 7, "kinetic_energy_and_motion": "O 84%; bends Ga₂O₇ groups"}, {"frequency_cm-1": 297, "symmetry": "Ag", "area_percent_of_strongest": 8, "kinetic_energy_and_motion": "O 82%; stretches La–O"}, {"frequency_cm-1": 299, "symmetry": "Bg", "area_percent_of_strongest": 12, "kinetic_energy_and_motion": "O 91%; stretches La–O"}, {"frequency_cm-1": 310, "symmetry": "Bg", "area_percent_of_strongest": 11, "kinetic_energy_and_motion": "O 93%; bends Ga₂O₇ groups"}, {"frequency_cm-1": 313, "symmetry": "Ag", "area_percent_of_strongest": 15, "kinetic_energy_and_motion": "O 91%; bends Ga₂O₇ groups"}, {"frequency_cm-1": 314, "symmetry": "Ag", "area_percent_of_strongest": 5, "kinetic_energy_and_motion": "O 86%; bends Ga₂O₇ groups"}, {"frequency_cm-1": 321, "symmetry": "Ag", "area_percent_of_strongest": 26, "kinetic_energy_and_motion": "O 77%, Ga 21%; bends Ga₂O₇ groups"}, {"frequency_cm-1": 330, "symmetry": "Bg", "area_percent_of_strongest": 37, "kinetic_energy_and_motion": "O 94%; bends Ga₂O₇ groups"}, {"frequency_cm-1": 334, "symmetry": "Bg", "area_percent_of_strongest": 62, "kinetic_energy_and_motion": "O 83%; bends Ga₂O₇ groups"}, {"frequency_cm-1": 340, "symmetry": "Ag", "area_percent_of_strongest": 3, "kinetic_energy_and_motion": "O 97%; stretches La–O"}, {"frequency_cm-1": 342, "symmetry": "Bg", "area_percent_of_strongest": 8, "kinetic_energy_and_motion": "O 93%; bends Ga₂O₇ groups"}, {"frequency_cm-1": 344, "symmetry": "Bg", "area_percent_of_strongest": 100, "kinetic_energy_and_motion": "O 94%; stretches La–O"}, {"frequency_cm-1": 346, "symmetry": "Ag", "area_percent_of_strongest": 15, "kinetic_energy_and_motion": "O 80%, Ga 19%; bends Ga₂O₇ groups"}, {"frequency_cm-1": 351, "symmetry": "Ag", "area_percent_of_strongest": 11, "kinetic_energy_and_motion": "O 94%; stretches La–O"}, {"frequency_cm-1": 361, "symmetry": "Ag", "area_percent_of_strongest": 6, "kinetic_energy_and_motion": "O 87%; bends Ga₂O₇ groups"}, {"frequency_cm-1": 363, "symmetry": "Bg", "area_percent_of_strongest": 15, "kinetic_energy_and_motion": "O 81%, Ga 16%; stretches La–O"}, {"frequency_cm-1": 382, "symmetry": "Bg", "area_percent_of_strongest": 15, "kinetic_energy_and_motion": "O 87%; bends Ga₂O₇ groups"}, {"frequency_cm-1": 408, "symmetry": "Ag", "area_percent_of_strongest": 6, "kinetic_energy_and_motion": "O 87%; stretches La–O"}, {"frequency_cm-1": 410, "symmetry": "Bg", "area_percent_of_strongest": 15, "kinetic_energy_and_motion": "O 98%; stretches La–O"}, {"frequency_cm-1": 455, "symmetry": "Ag", "area_percent_of_strongest": 10, "kinetic_energy_and_motion": "O 88%; stretches La–O"}, {"frequency_cm-1": 457, "symmetry": "Bg", "area_percent_of_strongest": "<1", "kinetic_energy_and_motion": "O 95%; stretches La–O"}, {"frequency_cm-1": 464, "symmetry": "Ag", "area_percent_of_strongest": 19, "kinetic_energy_and_motion": "O 95%; stretches La–O"}, {"frequency_cm-1": 481, "symmetry": "Bg", "area_percent_of_strongest": 5, "kinetic_energy_and_motion": "O 93%; stretches La–O"}, {"frequency_cm-1": 482, "symmetry": "Ag", "area_percent_of_strongest": 7, "kinetic_energy_and_motion": "O 98%; stretches La–O"}, {"frequency_cm-1": 497, "symmetry": "Bg", "area_percent_of_strongest": 3, "kinetic_energy_and_motion": "O 94%; stretches La–O"}, {"frequency_cm-1": 577, "symmetry": "Bg", "area_percent_of_strongest": 18, "kinetic_energy_and_motion": "O 87%; stretches Ga–O antisymmetrically"}, {"frequency_cm-1": 585, "symmetry": "Ag", "area_percent_of_strongest": 2, "kinetic_energy_and_motion": "O 89%; stretches Ga–O antisymmetrically"}, {"frequency_cm-1": 591, "symmetry": "Ag", "area_percent_of_strongest": 3, "kinetic_energy_and_motion": "O 88%; stretches Ga–O antisymmetrically"}, {"frequency_cm-1": 625, "symmetry": "Bg", "area_percent_of_strongest": 2, "kinetic_energy_and_motion": "O 92%; stretches Ga–O"}, {"frequency_cm-1": 626, "symmetry": "Ag", "area_percent_of_strongest": 7, "kinetic_energy_and_motion": "O 92%; stretches Ga–O"}, {"frequency_cm-1": 641, "symmetry": "Bg", "area_percent_of_strongest": 1, "kinetic_energy_and_motion": "O 84%, Ga 16%; stretches Ga–O antisymmetrically"}, {"frequency_cm-1": 642, "symmetry": "Ag", "area_percent_of_strongest": 10, "kinetic_energy_and_motion": "O 85%; stretches Ga–O antisymmetrically"}, {"frequency_cm-1": 658, "symmetry": "Bg", "area_percent_of_strongest": 2, "kinetic_energy_and_motion": "O 82%, Ga 17%; stretches Ga–O antisymmetrically"}, {"frequency_cm-1": 658, "symmetry": "Ag", "area_percent_of_strongest": 10, "kinetic_energy_and_motion": "O 85%, Ga 15%; stretches Ga–O antisymmetrically"}, {"frequency_cm-1": 687, "symmetry": "Bg", "area_percent_of_strongest": "<1", "kinetic_energy_and_motion": "O 93%; stretches Ga–O"}, {"frequency_cm-1": 699, "symmetry": "Bg", "area_percent_of_strongest": 3, "kinetic_energy_and_motion": "O 91%; stretches Ga–O"}, {"frequency_cm-1": 704, "symmetry": "Ag", "area_percent_of_strongest": 71, "kinetic_energy_and_motion": "O 97%; stretches Ga–O symmetrically"}, {"frequency_cm-1": 766, "symmetry": "Ag", "area_percent_of_strongest": "<1", "kinetic_energy_and_motion": "O 97%; stretches Ga–O antisymmetrically"}, {"frequency_cm-1": 768, "symmetry": "Bg", "area_percent_of_strongest": "<1", "kinetic_energy_and_motion": "O 96%; stretches Ga–O antisymmetrically"}], "optical_modes_by_where_symmetry_allows_them": {"Raman": "45Ag + 45Bg", "infrared": "44Au + 43Bu"}, "mean_electronic_permittivity": 3.73}, "structure": {"cell": {"a": 7.985, "b": 11.212, "c": 11.615, "beta": 109.49}, "sites": [["La", "4e", 0.0222, 0.0982, 0.2867], ["La", "4e", 0.1665, 0.6233, 0.5734], ["La", "4e", 0.336, 0.1242, 0.915], ["La", "4e", 0.4745, 0.5847, 0.1915], ["Ga", "4e", 0.1537, 0.1894, 0.6185], ["Ga", "4e", 0.2787, 0.6922, 0.8704], ["O", "4e", 0.0707, 0.0094, 0.8992], ["O", "4e", 0.0659, 0.7479, 0.883], ["O", "4e", 0.1369, 0.2281, 0.4626], ["O", "4e", 0.2039, 0.037, 0.6776], ["O", "4e", 0.2675, 0.7194, 0.2333], ["O", "4e", 0.2769, 0.5365, 0.8237], ["O", "4e", 0.285, 0.2182, 0.2487], ["O", "4e", 0.4246, 0.0017, 0.105], ["O", "4e", 0.4234, 0.7329, 0.0222]], "relaxed_in": "r²SCAN", "starting_structure": "a measured one from the Crystallography Open Database"}, "ground_state": {"method": "r²SCAN", "program": "dft", "energy_above_hull_meV_per_atom": 0, "magnetic_order": "none"}, "notes_on_the_results": {"notes": ["The line at 285 cm⁻¹ is 76% as strong as the strongest, so the calculation's error could make them change places.", "In the vibration at 344 cm⁻¹, with the largest move of an atom taken as 0.1 Å, the first-order changes of length include −0.02 to +0.02 Å for Ga–O (1.82 to 1.87 Å long, and changing most at 1.87) and −0.09 to +0.09 Å for La–O (2.35 to 2.78 Å long, and changing most at 2.45).", "For the three strongest lines, the sites with at least 15% of the kinetic energy are: O8 (38%) and O1 (34%) in the Bg line at 344 cm⁻¹; O8 (44%) and O4 (15%) in the Ag line at 285 cm⁻¹; O7 (29%), O9 (24%) and O6 (17%) in the Ag line at 704 cm⁻¹. An element's sites are numbered in the structure's order.", "A separate calculation of its harmonic spectrum, by frozen waves, found no imaginary mode at its own wavevectors."]}, "run_times": {"this_property": ["r²SCAN DFPT Γ-point phonons, permittivity and Born charges with their ground state (60 atoms, 12 k-points, further k-points of its own for the field's response): 6.7 min on 16 vCPUs (AMD EPYC).", "r²SCAN DFPT Raman tensors and χ⁽²⁾ with their ground state (60 atoms, 2×2×2 k-mesh, 12-point k-mesh for the density and further k-points of its own for the field's response): 12 min on 16 vCPUs (Intel Xeon).", "Together these used 5.0 vCPU-hours."]}}